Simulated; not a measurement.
{"formula": "HfRhAu", "space_group": "I4mm", "property": "plasma frequency and Fermi velocity", "method": {"name": "r²SCAN", "program": "The DFT code and BoltzTraP2 26.3.1", "known_error": "In our tests on 28 metals, its plasma frequencies missed the measured ones by 13% in the median and were mostly too high, most of all in the magnets Fe and FeSn, at 1.7 and 2.6 times the measured."}, "notes": ["BoltzTraP2 interpolated the bands from 851 irreducible k-points. The sums over the Fermi surface are at 300 K, without spin–orbit coupling. The plasma frequency is Drude's, unscreened. All electrons are taken to have one mean free path λ, which isn't calculated. Correlations that make electrons heavier are left out."], "structure": {"cell": {"a": 3.405, "c": 8.925}, "sites": [["Hf", "2a", 0, 0, 0], ["Rh", "2a", 0, 0, 0.3557], ["Au", "2a", 0, 0, 0.675]], "relaxed_in": "r²SCAN", "starting_structure": "a calculated one from the Open Quantum Materials Database"}, "values": {"plasma_frequency_eV": 3.28, "rms_fermi_velocity_1e5_m_per_s": 3.15, "resistivity_times_mean_free_path_1e-16_ohm_m2": 15.9, "lowest_plasma_frequency_eV": 2.62, "highest_plasma_frequency_eV": 3.57, "resistivity_times_mean_free_path_along_best_axis_1e-16_ohm_m2": 13.9, "resistivity_times_mean_free_path_along_worst_axis_1e-16_ohm_m2": 22.5}, "ground_state": {"method": "r²SCAN", "program": "dft", "energy_above_hull_meV_per_atom": 37, "magnetic_order": "none"}, "notes_on_the_results": {"notes": ["The plasma frequency is 3.57 eV in the ab plane and 2.62 along c, with a root mean square of 3.28. On their own k-mesh, these sums have 0.72 states per eV and atom at the Fermi level.", "The resistivity times λ is 13.9 × 10⁻¹⁶ Ω m² in the ab plane and 22.5 along c, with a harmonic mean of 15.9."]}, "run_times": {"this_property": ["r²SCAN single point with band energies, 5 runs (3 atoms, 864 k-points): from 7 s (bands at 153 k-points) to 38 s (bands at 851 k-points) on 4 vCPUs, summing to 1.7 min.", "BoltzTraP2, band interpolation and Boltzmann transport, 3 runs (3 atoms, 2 bands): from 6 s (153 irreducible k-points) to 7 s (851 irreducible k-points) on 4 vCPUs (AMD EPYC), summing to 19 s.", "Together these used 8.1 vCPU-minutes."]}}